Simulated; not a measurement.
{"formula": "KAgSbSe3", "space_group": "P2_1/m", "property": "Bader charges", "method": {"name": "r²SCAN+rVV10, with Bader's analysis of the density", "program": "our DFT code", "known_error": "In our tests on over 100 crystals, our DFT code's and VASP's mean charges of an element differed by 0.01 e in the median, and by about 0.3 e at most, in perchlorates, where our DFT code's match a calculation with all the electrons."}, "notes": ["Sites are numbered by element in the order of the structure's list, and are given only where an element's atoms differ by 0.05 e or more.", "A Bader charge is not an oxidation state: in a salt it's usually smaller, and in an alloy it also counts how the atoms share the space.", "Our own script averages the atoms' charges, and gives any maximum of the density on a bond between two like atoms of a non-metal or metalloid to those atoms.", "Electrons between the atoms, as in an electride, count as an atom's unless the density has a maximum there.", "The values leave out spin–orbit coupling."], "structure": {"cell": {"a": 8.807, "b": 4.068, "c": 9.488, "beta": 106.02}, "sites": [["K", "2e", 0.2084, 0.25, 0.2612], ["Ag", "2e", 0.0685, 0.25, 0.595], ["Sb", "2e", 0.674, 0.25, 0.1371], ["Se", "2e", 0.1142, 0.25, 0.8884], ["Se", "2e", 0.543, 0.25, 0.8379], ["Se", "2e", 0.755, 0.25, 0.4498]], "relaxed_in": "r²SCAN+rVV10", "starting_structure": "a calculated one from the Alexandria database"}, "values": {"mean_charges_e": {"K": 0.81, "Ag": 0.24, "Sb": 1.12, "Se": -0.72}, "charges_of_unlike_sites_e": {"Se1": -0.75, "Se2": -0.76, "Se3": -0.65}, "mean_basin_volumes_Å3": {"K": 21.3, "Ag": 19.6, "Sb": 20.4, "Se": 33.7}}, "ground_state": {"method": "r²SCAN+rVV10", "program": "our DFT code", "energy_above_hull_meV_per_atom": 65, "magnetic_order": "none"}, "run_times": {"this_property": ["Our DFT code, r²SCAN+rVV10 single point with Bader charges (12 atoms, 294 k-points): 37 s on 16 vCPUs (Intel Xeon)."]}}